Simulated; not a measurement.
{"formula": "K3Na2TiF9", "space_group": "P-3m1", "property": "relaxed structure and formation energy", "method": {"name": "r²SCAN", "program": "dft", "known_error": "On oxides and halides in our tests, it missed measured formation enthalpies by 0.07 eV per atom and volumes by 1% on average. Its competing phases and elements may have used any of our builds. Put on one zero, their energies agreed within 0.13 meV per atom in nine of ten, but about one magnetic run in fifty ended in another state."}, "notes": ["A learned potential took the relaxation's first steps, and DFT finished it. No distortion of lower symmetry was looked for, except any that an order of spins or orbitals brings, so the crystal may be unstable against one.", "The hull is built from a list of measured and predicted phases of these elements, in the same method. Most of those were relaxed by a learned potential and then loosely by DFT, which in a few left the potential's cell as it was.", "In our tests the cohesive energies of 22 transition metals missed by 0.4 eV per atom on average, and a compound carries its elements' errors in proportion.", "A label such as K1 counts that element's sites, in the structure's order.", "The formation energy is relative to bcc K, bcc Na, ω-Ti (lower in r²SCAN than its usual form) and F₂ molecules.", "Our list of phases has no other structure of this formula, so none was compared.", "The gap of a halide in r²SCAN is typically 25 to 35% too narrow, by our tests."], "structure": {"cell": {"a": 5.962, "c": 7.417}, "sites": [["K", "1a", 0, 0, 0], ["K", "2d", "1/3", "2/3", 0.2572], ["Na", "2d", "1/3", "2/3", 0.8253], ["Ti", "1b", 0, 0, 0.5], ["F", "3e", 0.5, 0, 0], ["F", "6i", 0.148, 0.852, 0.6459]], "relaxed_in": "r²SCAN", "before_relaxation": {"source": "a calculated one from the Alexandria database", "space_group": "P-3m1", "cell": {"a": 6.096, "c": 7.579}, "sites": [["K", "1a", 0, 0, 0], ["K", "2d", "1/3", "2/3", 0.2529], ["Na", "2d", "1/3", "2/3", 0.8259], ["Ti", "1b", 0, 0, 0.5], ["F", "3e", 0.5, 0, 0], ["F", "6i", 0.1465, 0.8535, 0.6446]]}}, "values": {"formation_energy_eV_per_atom": -3.263, "energy_above_hull_meV_per_atom": 34, "cohesive_energy_eV_per_atom": 4.42, "band_gap_eV": 3.0, "gap_is_direct": true, "least_direct_gap_eV": 3.0, "density_g_per_cm3": 2.78, "volume_Å3_per_atom": 15.22, "magnetic_order": "none", "dimensions_of_bonding": 3, "is_polar": false, "nearest_neighbours_Å": {"Ti–F": 1.87, "Na–F": 2.15, "K–F": 2.57}, "neighbours": {"K1": "12 F (6 at 2.98 and 6 at 3.04 Å) [KF₁₂ cuboctahedron]", "K2": "12 F (3 at 2.57, 6 at 3.07 and 3 at 3.46 Å) and 1 Na at 3.20 Å [KF₁₂ cuboctahedron]", "Na": "6 F (3 at 2.15 and 3 at 2.33 Å) [NaF₆ octahedron]", "Ti": "6 F at 1.87 Å [TiF₆ octahedron]", "F1": "2 Na at 2.15 Å (180° apart) and 4 K (2 at 2.57 and 2 at 2.98 Å)", "F2": "1 Ti at 1.87 Å, 1 Na at 2.33 Å and 4 K (1 at 3.04, 2 at 3.07 and 1 at 3.46 Å)"}, "shortest_distances_of_other_pairs_Å": {"K–Ti": 3.71, "K–K": 3.94}, "lowest_mixture_of_other_formulas": [{"formula": "K2TiF6", "space_group": "P-3m1", "share_of_atoms": 0.6, "formation_energy_eV_per_atom": -3.534, "structure_is_from": "the Materials Project"}, {"formula": "NaF", "space_group": "Fm-3m", "share_of_atoms": 0.267, "formation_energy_eV_per_atom": -2.951, "structure_is_from": "the Materials Project"}, {"formula": "KF", "space_group": "Fm-3m", "share_of_atoms": 0.133, "formation_energy_eV_per_atom": -2.929, "structure_is_from": "the Materials Project"}], "energy_above_that_mixture_meV_per_atom": 34}, "notes_on_the_results": {"notes": ["Through its 6 F, Na shares corners with 3 Na (Na–F–Na 180°) and 3 Ti. Through its 6 F, Ti shares corners with 6 Na. That count leaves out K.", "No moments survive from a start with parallel spins.", "The band gap is direct, at Γ."]}, "run_times": {"relaxation_and_ground_state": ["The learned potential PET-MAD, first guess at the structure, which DFT may not use (15 atoms): 12 s on 4 vCPUs (AMD EPYC).", "r²SCAN single point, 2 runs (15 atoms): 11 s (48 k-points, spin-polarised) and 15 s (240 k-points) on 4 vCPUs (Intel Xeon).", "r²SCAN relaxation (15 atoms, 48 k-points, 6 steps): 17 s on 4 vCPUs (Intel Xeon).", "r²SCAN single point with band energies, 2 runs (15 atoms, 48 k-points): 10 s (bands at 8 k-points) and 14 s (bands at 38 k-points) on 4 vCPUs (Intel Xeon).", "Together these used 5.3 vCPU-minutes."]}}